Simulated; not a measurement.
{"formula": "La4Te7", "space_group": "P-42m", "property": "Bader charges", "method": {"name": "r²SCAN+rVV10, with Bader's analysis of the density", "program": "our DFT code", "known_error": "In our tests on over 100 crystals, our DFT code's and VASP's mean charges of an element differed by 0.01 e in the median, and by about 0.3 e at most, in perchlorates, where our DFT code's match a calculation with all the electrons."}, "notes": ["Sites are numbered by element in the order of the structure's list, and are given only where an element's atoms differ by 0.05 e or more.", "A Bader charge is not an oxidation state: in a salt it's usually smaller, and in an alloy it also counts how the atoms share the space.", "Our own script averages the atoms' charges, and gives any maximum of the density on a bond between two like atoms of a non-metal or metalloid to those atoms.", "Electrons between the atoms, as in an electride, count as an atom's unless the density has a maximum there.", "The values leave out spin–orbit coupling."], "structure": {"cell": {"a": 6.343, "c": 9.176}, "sites": [["La", "4n", 0.2469, 0.2469, 0.272], ["Te", "1a", 0, 0, 0], ["Te", "2e", 0.5, 0, 0], ["Te", "4n", 0.2532, 0.2532, 0.6348]], "relaxed_in": "r²SCAN+rVV10", "starting_structure": "a calculated one, made by putting other elements into a structure from the Materials Project or the Crystallography Open Database and relaxing it with the learned potential PET-OMat"}, "values": {"mean_charges_e": {"La": 1.69, "Te": -0.97}, "charges_of_unlike_sites_e": {"Te1": -0.52, "Te2": -0.81, "Te3": -1.16}, "mean_basin_volumes_Å3": {"La": 23.3, "Te": 39.4}}, "ground_state": {"method": "r²SCAN+rVV10", "program": "our DFT code", "energy_above_hull_meV_per_atom": 19, "magnetic_order": "none"}, "run_times": {"this_property": ["Our DFT code, r²SCAN+rVV10 single point with Bader charges (11 atoms, 256 k-points): 82 s on 4 vCPUs (AMD EPYC)."]}}